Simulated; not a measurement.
{"formula": "CaV2O6", "space_group": "C222", "property": "spin–orbit splittings at the band edges", "method": {"name": "r²SCAN with spin–orbit coupling", "program": "dft", "known_error": "In our tests on 11 semiconductors with no atom heavier than tellurium, r²SCAN's split-off energies were typically 5% under the measured ones (in Carrier and Wei, arXiv:cond-mat/0403409), while its gaps are usually too narrow, and its spin splittings have had only one test against measurement (Sakano et al., arXiv:1205.3005)."}, "notes": ["The bands, and so the gap, were made self-consistent with spin–orbit coupling, with no atom moved.", "Coordinates of k are in the reciprocal axes of the conventional cell.", "The remaining notes are on the crystal's structure and ground state.", "In our tests on thirteen oxides of pentavalent V, the gap in r²SCAN was from 13% narrower than the measured one to 30% wider, and more often wider."], "structure": {"cell": {"a": 7.894, "b": 12.336, "c": 7.554}, "sites": [["Ca", "2a", 0, 0, 0], ["Ca", "4h", 0, 0.2094, 0.5], ["V", "4k", 0.25, 0.25, 0.9174], ["V", "8l", 0.197, 0.4356, 0.2547], ["O", "4j", 0, 0.5, 0.2295], ["O", "8l", 0.0798, 0.2561, 0.7929], ["O", "8l", 0.1575, 0.0284, 0.7213], ["O", "8l", 0.2059, 0.352, 0.4263], ["O", "8l", 0.2315, 0.1304, 0.0548]], "relaxed_in": "r²SCAN", "starting_structure": "a guess, made by putting other elements into another crystal's structure, and relaxing or resizing it with learned potentials"}, "values": {"r²SCAN_gap_without_the_coupling_eV": 2.9, "r²SCAN_gap_with_the_coupling_eV": 2.9, "valence_top_at": "zone-boundary point k = (0, 1, 0.5)", "conduction_bottom_at": "zone-boundary point k = (0, 1, 0.5)", "valence_spin_splitting_meV": 0, "valence_spin_splitting_coefficient_α_eV_Å": "under 0.05", "conduction_spin_splitting_meV": 0, "conduction_spin_splitting_coefficient_α_eV_Å": "under 0.05"}, "ground_state": {"method": "r²SCAN", "program": "dft", "energy_above_hull_meV_per_atom": 40, "magnetic_order": "none"}, "notes_on_the_results": {"notes": ["Without the coupling, neither edge is a threefold level that lies clear of the other bands, so no split-off energy is given.", "Spins at the valence edge: the band's two branches lie within 1 meV of each other. Near the zone-boundary point k = (0, 1, 0.5) they have no splitting that is linear in k, or one with a coefficient under 0.05 eV Å. The fit gives about 0.005, which is too small to be resolved here.", "Spins at the conduction edge: the band's two branches lie within 1 meV of each other. Near the zone-boundary point k = (0, 1, 0.5) they have no splitting that is linear in k, or one with a coefficient under 0.05 eV Å. The fit gives about 0.011, which is too small to be resolved here.", "The remaining notes are on the crystal's structure and ground state.", "The crystal lies 40 meV per atom above another structure of this formula, one from the Materials Project in space group C2/m."]}, "run_times": {"this_property": ["r²SCAN+SOC single point with band energies (27 atoms, 36 k-points, with a search for the band edges over many further k-points): 2.1 min on 16 vCPUs (AMD EPYC)."]}}